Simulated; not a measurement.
{"formula": "Cs3Pb2PaS6", "space_group": "C2/m", "property": "band gap", "method": {"name": "HSE06, without phonons or spin–orbit coupling, but for the values that name the coupling", "program": "dft", "known_error": "In our three tests on gaps that end in an empty f level, HSE06 without spin–orbit coupling lay 0 to 1.1 eV above the measured optical gap."}, "notes": ["The change that spin–orbit coupling makes to the gap is from HSE06 made self-consistent with it.", "Coordinates of k are in the reciprocal axes of the conventional cell.", "The remaining notes are on the crystal's structure and ground state.", "Few compounds of Pa have been made, so a missing competing phase is likelier than usual."], "structure": {"cell": {"a": 7.384, "b": 12.72, "c": 8.26, "beta": 106.97}, "sites": [["Cs", "2a", 0, 0, 0], ["Cs", "4g", 0, 0.3211, 0], ["Pb", "4h", 0, 0.1654, 0.5], ["Pa", "2d", 0, 0.5, 0.5], ["S", "4i", 0.2649, 0, 0.6933], ["S", "8j", 0.2125, 0.3491, 0.6867]], "relaxed_in": "r²SCAN+rVV10", "starting_structure": "a calculated one from the Alexandria database"}, "values": {"band_gap_eV": 2.64, "gap_type": "indirect", "valence_top_at": "zone-boundary point k = (0, 0, 0.5)", "conduction_bottom_at": "zone-boundary point k = (0.5, 0.5, 0)", "least_direct_gap_eV": 2.78, "least_direct_gap_at": "zone-boundary point k = (0, 0, 0.5)", "band_gap_with_spin_orbit_eV": 2.54, "least_direct_gap_with_spin_orbit_eV": 2.64}, "ground_state": {"method": "r²SCAN+rVV10", "program": "dft", "energy_above_hull_meV_per_atom": 0, "band_gap_eV": 1.86, "band_gap_with_spin_orbit_eV": 1.71, "magnetic_order": "none"}, "run_times": {"this_property": ["HSE06 single point with band energies, 2 runs (12 atoms): 1.9 min (12 k-points, bands at 3 k-points) and 3.1 min (3×3×3 k-mesh, bands at 6 k-points) on 16 vCPUs.", "HSE06+SOC single point with band energies (12 atoms, 12 k-points, bands at 3 k-points): 11 min on 16 vCPUs (AMD EPYC).", "Together these used 4.3 vCPU-hours."]}}